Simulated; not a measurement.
{"material": "amorphous SiO₂/largely crystalline HfO₂ with an oxide layer of 75% Be and 25% Ga", "family": "dipole layers between amorphous silica and largely crystalline hafnia", "design": {"dopant": "Ga", "codopant": "Be", "share": 75}, "added_cations_1e14_per_cm2": {"Be": 5.44, "Ga": 1.81}, "method": "Learned potentials made this structure. NEP89 quenched the two films, and PET-MAD relaxed them, and then, with every mass set to 25 u, melted the middle of the stack at 5000 K, held it at 3200 K for 4.5 ps, cooled it to 1400 K in 9 ps and then to 100 K, and relaxed it. r²SCAN at 500 eV (PAW, Γ point, dipole correction) then relaxed it for up to 12 steps, towards 0.12 eV/Å. Atoms tagged 0 stayed where the potentials put them, and those tagged 2 moved as one body. The undoped stacks' and crystalline oxides' values were calculated beforehand in the DFT code, with the same PAW files. A threshold shift is the vacuum step of a blank, which is the same stack with a layer of HfO₂, less this stack's.", "check_against_measurements": "This method missed its check: for six elements, differences between mean shifts were 0.32 V off, where 0.25 was allowed and predicting no change gives 0.44. That supports a large change's direction, and not its size. The other quantities are unchecked. No measured shift was compared for Be. No measured shift was compared for Ga.", "limits": "There is no silicon channel, gate metal or fixed charge, and the layer was put at the interface by hand. The potentials have no explicit long-range electrostatics. PET-MAD's energies favour large dipoles more than r²SCAN's do, so it probably exaggerates differences between layers. The slab's free faces can set its gap. The melt's height is fixed by an assumed volume for each oxide, which the added thickness mostly repeats.", "note": "This is one small glass. Its step scatters from glass to glass by 0.6 to 1.2 V, depending on the layer, so only the mean of many is a prediction. A state's shares are as the DFT code divides it among the atoms, and another division would give other shares.", "zero_of_the_shifts": "The blank only adds HfO₂ to HfO₂, which should shift nothing, yet its vacuum step lies 0.26 ± 0.05 V from that of the stack with no layer, for an unknown cause. So the zero of these shifts is unsure by about that much, and those from the blank were mostly more negative than the measured ones.", "threshold_shift_of_all_cells_V": {"mean": 0.144, "standard_error": 0.078, "cells": 127, "mean_from_the_stack_with_no_layer": 0.412}, "r2SCAN": {"vacuum_step_hafnia_less_silica_eV": -0.408, "slab_gap_eV": 3.89, "highest_filled_state_shares": {"O": 0.96, "Si": 0.0, "Hf": 0.04, "Ga": 0.0, "Be": 0.0}, "lowest_empty_state_shares": {"O": 0.52, "Si": 0.02, "Hf": 0.32, "Ga": 0.12, "Be": 0.01}, "threshold_shift_V": -1.232, "largest_force_left_eV_per_angstrom": 0.074, "dopants": {"Be": {"effective_coordination_number": 3.19, "oxygen_bond_angstrom": 1.568, "share_of_its_oxygens_on_Si": 0.53, "share_of_its_oxygens_on_Hf": 0.47}, "Ga": {"effective_coordination_number": 3.82, "oxygen_bond_angstrom": 1.854, "share_of_its_oxygens_on_Si": 0.38, "share_of_its_oxygens_on_Hf": 0.75}}, "Si_O_Si_bridges": 40, "oxygens_on_one_Si": 16, "O_O_bonds": 0}, "HSE06_on_that_structure": {"vacuum_step_hafnia_less_silica_eV": -0.512, "slab_gap_eV": 4.965}, "structure_from_the_learned_potentials": {"cell_angstrom": [10.5, 10.5, 28.0], "elements": "O O Si O Si O Si O O O O Si O Si O O Si O O O O O O Si O O O O Si O O O Si Si Si O O Si O O Si O Si O O Si Si O O Si O Si Si O Si Si O O O O O O O O O O O Si O O Si Si O O Hf Hf O O O Hf Hf O O O O Hf Hf O Hf O Hf Hf O O O O O O O Hf Hf O O O O O O O O O Hf Hf O O O Hf Hf O O Hf O Hf O O O O Hf O Hf Hf O Hf Hf O O O O O Hf O Hf O O O O O O O O Ga O Be O O O Be Ga Be Be Be Be", "tags": "00001100111011010101000000110000100001011011001110101111010001100100101011122122111212212221211121221111211112211212122221222111222112221212122111111111111111111", "positions_angstrom": [[2.664, 7.051, 7.486], [5.564, 3.476, 7.958], [6.219, 0.589, 6.988], [2.446, 10.055, 8.898], [1.086, 5.159, 16.124], [6.126, 0.913, 10.435], [6.163, 3.412, 6.457], [1.375, 8.033, 5.454], [4.839, 0.419, 18.94], [6.756, 5.944, 10.013], [0.127, 7.608, 12.188], [8.824, 4.387, 7.275], [9.676, 8.989, 16.858], [6.384, 4.436, 10.623], [7.292, 1.156, 8.1], [0.707, 5.394, 10.922], [5.41, 6.345, 5.964], [3.926, 7.062, 9.847], [6.736, 7.254, 5.654], [0.034, 9.953, 10.032], [0.376, 8.959, 7.705], [8.032, 5.595, 7.955], [9.531, 3.603, 8.516], [0.558, 3.048, 8.538], [3.46, 4.846, 8.536], [6.916, 9.828, 6.253], [7.833, 2.049, 12.592], [7.404, 3.262, 10.044], [0.179, 8.973, 6.107], [4.008, 6.889, 5.27], [3.392, 2.081, 8.558], [5.607, 4.732, 5.64], [0.923, 3.844, 11.367], [7.649, 8.38, 6.445], [3.836, 6.4, 8.413], [9.908, 4.815, 6.135], [5.872, 1.86, 5.991], [5.885, 0.094, 17.725], [5.21, 6.528, 7.562], [1.222, 7.713, 9.796], [9.166, 10.26, 10.775], [7.77, 8.082, 8.056], [4.307, 7.706, 11.29], [9.194, 6.922, 10.007], [9.162, 8.438, 5.808], [3.307, 0.58, 7.936], [7.881, 6.738, 9.057], [9.424, 10.187, 12.359], [10.008, 3.294, 12.031], [0.934, 4.253, 6.029], [1.987, 3.529, 12.482], [4.21, 3.451, 8.822], [7.29, 1.679, 9.632], [0.549, 1.464, 14.457], [1.1, 9.17, 9.103], [6.398, 9.986, 11.247], [0.987, 2.714, 5.408], [4.903, 3.795, 10.308], [1.383, 4.032, 7.559], [1.86, 5.415, 5.396], [4.829, 0.07, 7.684], [1.152, 2.979, 10.013], [8.803, 1.33, 10.315], [2.594, 0.757, 6.48], [7.766, 3.491, 6.476], [7.798, 9.454, 10.467], [0.278, 0.039, 5.6], [2.464, 6.873, 5.866], [2.955, 8.227, 12.029], [0.528, 1.597, 7.789], [0.163, 6.893, 10.705], [1.073, 1.298, 6.259], [6.735, 4.509, 12.229], [10.037, 10.423, 19.124], [8.85, 5.317, 18.4], [2.284, 8.855, 22.31], [0.814, 8.858, 20.916], [2.289, 4.686, 17.083], [8.784, 8.866, 20.709], [2.286, 1.853, 22.309], [4.323, 5.952, 14.832], [1.581, 1.928, 18.316], [7.552, 7.129, 18.01], [1.138, 0.106, 22.73], [9.497, 1.588, 16.812], [2.285, 5.351, 22.307], [10.202, 3.604, 21.194], [4.342, 3.684, 18.915], [7.539, 5.356, 22.294], [3.583, 7.104, 22.679], [4.948, 7.105, 21.204], [3.478, 1.954, 18.594], [3.582, 0.104, 22.684], [1.775, 9.472, 16.56], [0.445, 9.052, 14.172], [6.328, 2.817, 14.576], [8.785, 1.855, 20.712], [5.254, 9.22, 16.946], [0.817, 5.354, 20.911], [4.946, 0.105, 21.206], [3.564, 9.761, 15.779], [2.664, 5.836, 13.526], [1.36, 6.733, 15.615], [8.323, 0.597, 14.797], [3.531, 8.859, 20.724], [10.229, 5.517, 16.956], [2.178, 7.087, 18.48], [8.666, 3.559, 14.504], [3.632, 1.246, 16.699], [6.06, 8.856, 20.91], [4.949, 3.604, 21.203], [10.209, 1.833, 18.607], [7.809, 3.962, 17.399], [6.062, 1.853, 20.917], [9.982, 7.206, 18.958], [10.204, 7.106, 21.192], [8.71, 8.844, 18.616], [8.835, 7.108, 22.662], [6.392, 0.103, 22.728], [7.537, 8.857, 22.295], [8.788, 5.357, 20.709], [4.556, 2.143, 15.116], [1.138, 3.605, 22.73], [8.834, 0.108, 22.672], [3.534, 1.852, 20.723], [9.989, 3.759, 19.11], [7.809, 2.511, 16.004], [3.718, 3.902, 14.666], [7.54, 1.854, 22.299], [10.2, 0.108, 21.196], [3.582, 3.601, 22.679], [0.85, 7.799, 17.279], [10.118, 0.046, 15.383], [6.062, 5.356, 20.909], [6.393, 3.609, 22.725], [1.141, 7.103, 22.725], [0.984, 4.254, 14.781], [8.833, 3.607, 22.665], [1.926, 7.637, 13.579], [3.534, 5.351, 20.723], [3.48, 5.618, 18.522], [0.816, 1.856, 20.914], [6.394, 7.107, 22.723], [4.884, 6.986, 19.136], [7.26, 10.128, 18.344], [6.147, 5.896, 14.385], [5.08, 6.658, 12.224], [4.648, 6.179, 16.803], [6.683, 10.182, 12.785], [5.787, 7.412, 17.63], [6.133, 1.346, 16.693], [6.163, 5.829, 12.879], [3.594, 8.008, 14.775], [5.223, 8.979, 10.882], [3.99, 0.476, 14.291], [10.184, 8.967, 12.851], [10.331, 3.024, 13.944], [7.776, 0.626, 13.305], [8.79, 2.463, 11.53], [7.342, 3.299, 13.408], [2.38, 4.285, 13.762]]}, "structure_after_r2SCAN": {"cell_angstrom": [10.5, 10.5, 28.0], "elements": "O O Si O Si O Si O O O O Si O Si O O Si O O O O O O Si O O O O Si O O O Si Si Si O O Si O O Si O Si O O Si Si O O Si O Si Si O Si Si O O O O O O O O O O O Si O O Si Si O O Hf Hf O O O Hf Hf O O O O Hf Hf O Hf O Hf Hf O O O O O O O Hf Hf O O O O O O O O O Hf Hf O O O Hf Hf O O Hf O Hf O O O O Hf O Hf Hf O Hf Hf O O O O O Hf O Hf O O O O O O O O Ga O Be O O O Be Ga Be Be Be Be", "tags": "00001100111011010101000000110000100001011011001110101111010001100100101011122122111212212221211121221111211112211212122221222111222112221212122111111111111111111", "positions_angstrom": [[2.664, 7.051, 7.486], [5.564, 3.476, 7.958], [6.219, 0.589, 6.988], [2.446, 10.055, 8.898], [0.827, 5.489, 16.131], [6.058, 1.003, 10.386], [6.163, 3.412, 6.457], [1.375, 8.033, 5.454], [4.492, 0.873, 18.973], [6.687, 5.989, 9.978], [0.006, 7.728, 12.189], [8.824, 4.387, 7.275], [9.341, 9.334, 16.873], [6.326, 4.496, 10.616], [7.292, 1.156, 8.1], [0.616, 5.468, 10.926], [5.41, 6.345, 5.964], [3.886, 7.091, 9.837], [6.736, 7.254, 5.654], [-0.033, 10.038, 9.969], [0.376, 8.959, 7.705], [8.032, 5.595, 7.955], [9.531, 3.603, 8.516], [0.558, 3.048, 8.538], [3.46, 4.846, 8.536], [6.916, 9.828, 6.253], [7.683, 2.185, 12.556], [7.35, 3.344, 10.012], [0.179, 8.973, 6.107], [4.008, 6.889, 5.27], [3.392, 2.081, 8.558], [5.607, 4.732, 5.64], [0.847, 3.928, 11.384], [7.649, 8.38, 6.445], [3.836, 6.4, 8.413], [9.908, 4.815, 6.135], [5.872, 1.86, 5.991], [5.51, 0.496, 17.754], [5.21, 6.528, 7.562], [1.157, 7.773, 9.822], [9.106, 10.338, 10.739], [7.77, 8.082, 8.056], [4.203, 7.812, 11.267], [9.123, 6.964, 10.026], [9.162, 8.438, 5.808], [3.307, 0.58, 7.936], [7.847, 6.746, 9.05], [9.358, 10.301, 12.308], [9.924, 3.372, 12.027], [0.934, 4.253, 6.029], [1.875, 3.718, 12.562], [4.21, 3.451, 8.822], [7.248, 1.756, 9.611], [0.379, 1.692, 14.49], [1.064, 9.219, 9.112], [6.316, 10.074, 11.199], [0.987, 2.714, 5.408], [4.862, 3.814, 10.312], [1.383, 4.032, 7.559], [1.86, 5.415, 5.396], [4.829, 0.07, 7.684], [1.124, 3.045, 10.037], [8.748, 1.419, 10.31], [2.594, 0.757, 6.48], [7.766, 3.491, 6.476], [7.725, 9.547, 10.434], [0.278, 0.039, 5.6], [2.464, 6.873, 5.866], [2.85, 8.363, 11.978], [0.528, 1.597, 7.789], [0.085, 6.972, 10.732], [1.073, 1.298, 6.259], [6.619, 4.632, 12.225], [9.629, 10.883, 19.133], [8.521, 5.725, 18.378], [1.871, 9.316, 22.324], [0.4, 9.319, 20.93], [1.98, 5.009, 17.149], [8.371, 9.327, 20.723], [1.872, 2.314, 22.323], [4.138, 6.235, 14.864], [1.238, 2.297, 18.33], [7.203, 7.524, 18.029], [0.725, 0.567, 22.745], [9.248, 1.922, 16.771], [1.872, 5.812, 22.321], [9.788, 4.065, 21.208], [4.004, 4.117, 18.954], [7.125, 5.817, 22.308], [3.17, 7.564, 22.694], [4.534, 7.566, 21.218], [3.131, 2.393, 18.602], [3.168, 0.565, 22.699], [1.392, 9.808, 16.506], [0.225, 9.23, 14.184], [6.126, 2.98, 14.485], [8.371, 2.316, 20.726], [4.872, 9.621, 16.993], [0.403, 5.814, 20.925], [4.532, 0.566, 21.221], [3.208, 10.103, 15.798], [2.481, 6.083, 13.556], [1.152, 7.03, 15.599], [8.097, 0.803, 14.786], [3.117, 9.32, 20.738], [9.965, 5.953, 16.947], [1.814, 7.475, 18.461], [8.472, 3.77, 14.441], [3.344, 1.571, 16.731], [5.647, 9.317, 20.925], [4.536, 4.065, 21.218], [9.864, 2.271, 18.592], [7.579, 4.32, 17.315], [5.649, 2.314, 20.931], [9.62, 7.604, 18.961], [9.79, 7.566, 21.207], [8.374, 9.267, 18.632], [8.422, 7.569, 22.676], [5.979, 0.564, 22.743], [7.124, 9.317, 22.31], [8.375, 5.818, 20.723], [4.345, 2.419, 15.142], [0.724, 4.066, 22.745], [8.42, 0.569, 22.686], [3.121, 2.313, 20.737], [9.639, 4.203, 19.119], [7.578, 2.816, 15.977], [3.516, 4.204, 14.773], [7.126, 2.315, 22.314], [9.786, 0.569, 21.211], [3.169, 4.062, 22.694], [0.475, 8.086, 17.239], [9.9, 0.274, 15.374], [5.649, 5.817, 20.924], [5.98, 4.07, 22.739], [0.727, 7.563, 22.739], [0.75, 4.535, 14.816], [8.42, 4.068, 22.679], [1.785, 7.892, 13.574], [3.121, 5.812, 20.738], [3.144, 6.037, 18.551], [0.403, 2.317, 20.929], [5.981, 7.568, 22.738], [4.499, 7.446, 19.148], [6.875, 10.484, 18.361], [5.951, 6.007, 14.424], [4.959, 6.793, 12.245], [4.365, 6.55, 16.832], [6.561, 10.284, 12.743], [5.446, 7.839, 17.669], [5.842, 1.73, 16.712], [5.986, 5.911, 12.914], [3.383, 8.335, 14.791], [5.142, 9.063, 10.828], [3.719, 0.787, 14.315], [10.014, 9.072, 12.857], [10.169, 3.246, 13.97], [7.51, 0.825, 13.333], [8.727, 2.51, 11.554], [7.182, 3.443, 13.352], [2.2, 4.547, 13.828]]}, "run_times": ["melt and quench of 2 cells with the learned potential PET-MAD, 64 runs (161 atoms): 1,880 to 5,848 s each on 4 vCPUs (AMD EPYC, Intel Xeon).", "r²SCAN relaxation, 127 runs (161 atoms): 128 to 845 s each on 16 vCPUs (AMD EPYC, Intel Xeon).", "HSE06 single point, 4 runs (161 atoms): 317 to 617 s each on 16 vCPUs (AMD EPYC)."]}